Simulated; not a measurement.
{"formula": "Na2Li2SrBi2", "space_group": "R-3m", "property": "refractive index and optical absorption", "method": {"name": "r²SCAN with spin–orbit coupling, by independent particles, with the shift that would give HSE06's gap without the coupling, and without excitons, local fields or phonons", "program": "dft", "known_error": "In our tests it missed 15 measured gaps of compounds of Tl, Pb or Bi by 0.4 eV on average, mostly too low, and eight refractive indices were 4% too high."}, "notes": ["Each transition is smeared by 0.1 eV, which limits how well an onset is placed.", "The remaining notes are on the crystal's structure and ground state.", "The ground state's two gaps alone don't show whether spin–orbit coupling has inverted the bands.", "Without spin–orbit coupling, the gap in r²SCAN+rVV10 of a compound of Pb, Bi or Po can be far wider than the real one, as it is in PbTe and Bi₂Te₃.", "With spin–orbit coupling a gap in r²SCAN+rVV10 is usually too narrow, unless the bands are inverted, so it needn't be nearer the real one than the gap without."], "values": {"refractive_index_at_long_wavelengths": 3.23, "electronic_permittivity": 10.5, "refractive_index_at_589_nm": 4.04, "refractive_index_at_589_nm_by_polarisation": {"across c": 4.11, "along c": 3.97}, "birefringence_at_long_wavelengths": 0.139, "birefringence_at_589_nm": 0.137, "abbe_number": null, "onset_of_direct_absorption_at_1_per_μm_eV": 0.69, "onset_above_band_gap_eV": 0.35, "onset_of_direct_absorption_at_10_per_μm_eV": 1.77, "direct_absorption_at_589_nm_per_μm": 33, "efficiency_of_an_ideal_solar_cell_0.5_μm_thick_by_direct_absorption_percent": 5.9}, "structure": {"cell": {"a": 4.953, "c": 27.357}, "sites": [["Na", "6c", 0, 0, 0.1357], ["Li", "6c", 0, 0, 0.4124], ["Sr", "3a", 0, 0, 0], ["Bi", "6c", 0, 0, 0.2566]], "relaxed_in": "r²SCAN+rVV10", "starting_structure": "a calculated one from the Alexandria database"}, "ground_state": {"method": "r²SCAN+rVV10", "program": "dft", "energy_above_hull_meV_per_atom": 9, "magnetic_order": "none"}, "notes_on_the_results": {"notes": ["Every transition is moved down by 0.04 eV, which without the coupling would make the least direct gap 0.87 eV, as in HSE06. The coupling narrows r²SCAN's least direct gap by 0.53 eV, to 0.38 eV, which the shift makes 0.34 eV. It narrows r²SCAN's band gap by 0.53 eV, and the same change turns the 0.87 eV in HSE06 into 0.34 eV.", "Direct absorption that is under 1 per μm, but can still matter in a thick piece, begins at the least direct gap of 0.34 eV.", "The polarisations' onsets lie close together: their spread, from where one reaches 1 per μm to where all do, is 0.07 eV.", "Up to 7 eV, the mean ε₂, smoothed by 0.1 eV, has peaks of 13 at 2.2 eV and 12 at 2.8 eV.", "Light of 589 nm lies above the direct gap, so the index there is the real part of a complex one, which we haven't tested and which can change fast with the wavelength. The mean index doesn't rise from 656 nm to 486, where it is 4.10 and 3.27, so it has no Abbe number.", "Sunlight (AM1.5G) offers 68.1 mA/cm² above the band gap of 0.34 eV, of which a film 500 nm thick on a mirror, with no reflection at its front, absorbs 61.0. With only the radiative loss of a perfect absorber with that gap, a film's efficiency would be 5.9%.", "Without the coupling, by the same functional and shift, absorption would reach 1 per μm at 1.09 eV, which is 0.22 eV above its band gap of 0.87 eV; the spread between polarisations would be 0.23 eV; at 589 nm the absorption would be 9.6 per μm and the index 4.26; a film's efficiency would be 24.5%."]}, "run_times": {"this_property": ["r²SCAN single point, 2 runs (7 atoms): 3 s (50 k-points) and 4 s (242 k-points) on 4 vCPUs (AMD EPYC).", "r²SCAN single point with band energies, 2 runs (7 atoms, 196 k-points): 6 s (bands at 7 k-points) and 14 s (bands at 94 k-points) on 4 vCPUs.", "HSE06 single point with band energies (7 atoms, 100 k-points, bands at 1 k-point): 11 s on 16 vCPUs (AMD EPYC).", "r²SCAN+SOC single point with band energies (7 atoms, 100 k-points, with a search for the band edges over many further k-points): 8 s on 16 vCPUs (Intel Xeon).", "r²SCAN+SOC ground state and band symmetries (7 atoms, 6×6×6 k-mesh): 24 s on 16 vCPUs (Intel Xeon).", "r²SCAN+SOC single point with independent-particle optics (7 atoms, 196 k-points, 12,544-point k-mesh for the optics, 146 bands): 9.7 min on 16 vCPUs (Intel Xeon).", "r²SCAN single point with independent-particle optics (7 atoms, 196 k-points, 12,544-point k-mesh for the optics, 73 bands): 92 s on 16 vCPUs (Intel Xeon).", "r²SCAN single point with independent-particle optics (7 atoms, 196 k-points, 73 bands, k·p interpolation between the k-points): 21 s on 4 vCPUs (AMD EPYC).", "Together these used 3.2 vCPU-hours."]}}